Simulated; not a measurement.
{"formula": "KInBr3", "space_group": "P-3", "property": "dielectric response", "method": {"name": "r²SCAN perturbation theory for the field, and r²SCAN+rVV10 finite displacements for the vibrations, at 0 K", "program": "dft", "known_error": "In our tests against measurements, in r²SCAN, electronic permittivities of main-group and closed-shell compounds were typically 4% too high (65 crystals), and static ones under 20 were 4% off (85, mostly measured at room temperature)."}, "notes": ["The indices and the reflectance, at normal incidence, hold well below the gap and above the vibrations, and the polarisability is by Clausius and Mossotti's relation. A single permittivity is a mean over directions, and the single index and the reflectance follow from the mean electronic permittivity. The principal indices are listed lowest first, and the birefringence is their spread.", "Tensors have x along a and y in the plane of a and b, and a Born tensor is that of the atom at its site's listed position, with a row for each direction of the field. An element's sites are numbered in the structure's order.", "The listed frequencies are harmonic, at Γ and transverse, with each degenerate set given once. Stability away from Γ wasn't calculated.", "The remaining notes are on the crystal's structure and ground state.", "The gap of a halide in r²SCAN+rVV10 is typically 25 to 35% too narrow, by our tests."], "structure": {"cell": {"a": 8.469, "c": 10.733}, "sites": [["K", "2c", 0, 0, 0.2379], ["K", "2d", "1/3", "2/3", 0.3714], ["In", "2d", "1/3", "2/3", 0.7428], ["In", "2d", "1/3", "2/3", 0.997], ["Br", "6g", 0.086, 0.3898, 0.1243], ["Br", "6g", 0.0956, 0.3811, 0.6193]], "relaxed_in": "r²SCAN+rVV10", "starting_structure": "a calculated one from the Materials Project"}, "values": {"static_permittivity": 7.15, "electronic_permittivity": 3.43, "ionic_permittivity": 3.72, "refractive_index": 1.85, "principal_refractive_indices": [1.821, 1.821, 1.911], "birefringence": 0.09, "reflectance_below_the_gap": 0.089, "electronic_polarisability_Å3_per_formula_unit": 17.8, "static_permittivity_tensor": [[6.85, 0, 0], [0, 6.85, 0], [0, 0, 7.75]], "electronic_permittivity_tensor": [[3.32, 0, 0], [0, 3.32, 0], [0, 0, 3.65]], "born_charges_e": [{"site": "K1", "mean": 1.27, "tensor": [[1.43, 0.15, 0], [-0.15, 1.43, 0], [0, 0, 0.95]]}, {"site": "K2", "mean": 1.25, "tensor": [[1.1, -0.07, 0], [0.07, 1.1, 0], [0, 0, 1.54]]}, {"site": "In1", "mean": 2.36, "tensor": [[2.32, -0.13, 0], [0.13, 2.32, 0], [0, 0, 2.44]]}, {"site": "In2", "mean": 2.39, "tensor": [[2.56, 0.14, 0], [-0.14, 2.56, 0], [0, 0, 2.05]]}, {"site": "Br1", "mean": -1.25, "tensor": [[-1.26, -0.48, 0.23], [-0.38, -1.42, 0.49], [0.23, 0.54, -1.07]]}, {"site": "Br2", "mean": -1.17, "tensor": [[-0.88, -0.22, -0.13], [-0.25, -1.38, -0.33], [-0.19, -0.46, -1.25]]}], "infrared_active_frequencies_cm-1": [29, 43, 51, 60, 63, 74, 75, 80, 80, 94, 95, 109, 128, 141, 175, 183, 186, 243], "permittivity_that_each_adds": [0.34, 0.15, 0.26, 0.06, 0.0, 0.14, 0.01, 0.57, 0.09, 0.4, 0.34, 0.34, 0.27, 0.01, 0.26, 0.18, 0.32, 0.0], "other_optical_frequencies_cm-1": [32, 47, 51, 51, 53, 64, 68, 70, 74, 83, 87, 95, 108, 116, 129, 137, 177, 183, 185, 237], "highest_polar_longitudinal_frequency_cm-1": 243}, "ground_state": {"method": "r²SCAN+rVV10", "program": "dft", "energy_above_hull_meV_per_atom": 0, "magnetic_order": "none"}, "notes_on_the_results": {"notes": ["Of the 3.72 that the ions add to the mean permittivity, 0.57 comes from the vibration at 80 cm⁻¹ (kinetic energy 73% Br and 21% K), 0.40 from that at 94 cm⁻¹ (62% Br, 22% K and 17% In) and 0.34 from that at 109 cm⁻¹ (91% K). The lowest vibration that adds 0.1 or more is at 29 cm⁻¹ (62% Br and 37% K), and adds 0.34. The polar vibrations' mean frequency, weighted by what each adds and taken over inverse squares, is 64 cm⁻¹.", "The lowest optical vibration's kinetic energy is 62% Br and 37% K, and the highest one's 72% In and 28% Br.", "The structure's symmetry forbids piezoelectricity."]}, "run_times": {"this_property": ["r²SCAN+rVV10 finite-difference Γ-point phonons with their ground state (20 atoms, 24 k-points): 1.9 min on 16 vCPUs (AMD EPYC).", "r²SCAN DFPT permittivity and Born charges with their ground state (20 atoms, 24 k-points, further k-points of its own for the field's response): 21 s on 16 vCPUs (AMD EPYC).", "Together these used 37 vCPU-minutes."]}}